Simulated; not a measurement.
{"material": "amorphous Ge₄₁Si₂₅Se₂₉S₅", "family": "infrared chalcogenide glasses", "design": {"base": "Ge", "second": "Se", "second_percent": 29, "third": "Si", "third_percent": 25, "fourth": "S", "fourth_percent": 5}, "nominal_atomic_percent": {"Ge": 41.0, "S": 5.0, "Se": 29.0, "Si": 25.0}, "method": "One cell of this glass, which learned potentials quenched from the melt and DFT then relaxed. One cell's values scatter about the glass's. The melts were cooled under a load, which was chosen to bring six trial glasses near their measured densities. So fast a quench leaves more disorder than a real glass has, and the composition may really crystallise or unmix. VASP then calculated the cells in r²SCAN+rVV10 at one k-point, without spin. A cell counts as relaxed if no force is over 0.15 eV/Å. A learned potential proposes how the ions follow a strain or a field, and directions in which it slides are pinned. That can leave one cell's modulus a fifth too high. The moduli are Voigt's averages, an upper bound. Neighbours are counted within 0.4 Å of the sum of their covalent radii but not across four-membered rings, and their means are over the atoms. The mean bond length averages each kind of bond's median. The formation energy is from the elements' crystals and molecules, whose runs had their own cutoff and k-meshes, with no correction. The electrons' responses are plain r²SCAN's. The spectrum is of independent electrons on a finer mesh, with the empty bands raised by HSE06's shift. Tauc's line is fitted where α is 100,000 to 400,000 per cm. The index is at 1550 nm, from that spectrum alone. The index leaves out the defects' absorption, below the Tauc gap or under 0.25 eV in r²SCAN. A nearly gapless cell's index can be a fifth from the others'.", "check_against_measurements": {"summary": "Against measurements on chalcogenide films and glasses, this method's mean error, and its root-mean-square error in a change, were: density 3% low and 4% (32 cases, and 1 with no value); Young's modulus 14% low and 20% (32 cases); index 7% high and 11% (18 cases); dielectric constant κ 4% high and 24% (8 cases, and 2 with no value); Tauc gap 22% low and 29% (27 cases). Over amorphous materials of all sorts, they were 1% high and 2% for 50 bond lengths, and 1% high and 13% for 53 coordination numbers. Between like materials the Tauc gap did no better than predicting no change. There were too few cases to judge dielectric constant κ. No formation energy or thermal conductivity was compared.", "properties": {"density": {"bar": "met", "least_change_taken_as_resolved": "10%"}, "Young's modulus": {"bar": "missed, with an error in a change of 20%, against a bar of 13% and 44% for predicting no change", "least_change_taken_as_resolved": "22%"}, "refractive index": {"bar": "missed, with an error in a change of 11%, against a bar of 3.5% and 22% for predicting no change", "least_change_taken_as_resolved": "13%"}, "mean bond length": {"bar": "missed, with an error in a change of 2.7% among films, against a bar of 2% and 22% for predicting no change", "least_change_taken_as_resolved": "4%"}, "mean coordination number": {"bar": "missed, with an error in a change of 13% (15% among films), against a bar of 10% and 69% for predicting no change", "least_change_taken_as_resolved": "17%"}}, "failed": {"Tauc gap, between like materials": "an error in a change of 29%, against a bar of 9% and 24% for predicting no change"}}, "atoms_in_the_cell": {"Ge": 41, "S": 5, "Se": 29, "Si": 25}, "density_g_per_cm3": 4.163, "youngs_modulus_gpa": 55.037, "mean_coordination": 3.36, "mean_bond_length_angstrom": 2.408, "formation_energy_ev_per_atom": -0.056, "bulk_modulus_gpa": 37.641, "shear_modulus_gpa": 21.904, "failures": [], "structure_from_the_learned_potential": {"cubic_cell_side_angstrom": 13.499, "positions_angstrom": {"Ge": [[1.015, 3.993, 11.702], [5.5, 9.55, 11.665], [10.674, 1.565, 1.655], [10.235, 8.312, 4.668], [11.879, 13.408, 6.475], [2.139, 7.528, 11.925], [3.463, 2.225, 7.586], [2.374, 6.996, 0.858], [11.694, 9.263, 13.193], [2.658, 4.527, 1.375], [9.999, 9.806, 1.391], [3.663, 4.141, 3.777], [2.241, 8.997, 6.701], [6.517, 7.157, 5.13], [1.822, 0.451, 8.065], [12.122, 3.501, 1.059], [9.843, 5.891, 13.49], [3.186, 9.131, 4.035], [10.972, 10.902, 11.445], [6.612, 11.673, 1.714], [0.043, 0.471, 9.71], [7.887, 8.986, 4.233], [8.73, 11.651, 0.484], [7.883, 8.587, 1.781], [0.269, 0.984, 4.025], [3.45, 4.142, 11.329], [7.454, 1.385, 3.372], [11.242, 10.155, 3.518], [10.793, 3.922, 12.408], [5.759, 9.498, 0.715], [8.359, 13.142, 4.899], [1.619, 10.945, 3.542], [2.15, 1.72, 2.623], [5.223, 2.097, 4.234], [12.176, 6.875, 0.106], [4.725, 10.745, 5.038], [6.974, 11.263, 4.177], [5.192, 6.146, 3.317], [4.195, 8.087, 2.084], [3.477, 12.852, 5.393], [9.955, 6.072, 3.686]], "S": [[9.773, 4.884, 8.672], [6.723, 4.983, 2.071], [12.528, 6.483, 9.831], [3.262, 12.266, 8.751], [6.233, 13.401, 11.049]], "Se": [[13.468, 10.624, 0.48], [1.14, 9.182, 9.02], [8.327, 5.456, 5.608], [7.589, 11.655, 8.145], [9.184, 2.943, 2.893], [11.902, 13.291, 2.875], [4.728, 9.783, 7.376], [4.034, 0.19, 3.131], [1.464, 0.939, 0.446], [11.106, 7.784, 6.84], [8.484, 10.693, 11.619], [5.884, 4.567, 8.361], [8.086, 1.803, 8.417], [10.808, 2.065, 6.123], [7.367, 3.356, 11.598], [11.322, 10.893, 9.112], [4.384, 3.571, 13.447], [6.784, 0.679, 1.178], [0.346, 3.7, 6.544], [5.806, 7.097, 11.921], [11.214, 13.224, 12.13], [2.948, 9.908, 11.963], [7.838, 8.088, 8.418], [0.816, 12.362, 11.307], [9.296, 7.122, 11.49], [0.223, 5.981, 3.723], [0.543, 10.882, 5.822], [13.01, 2.725, 10.32], [2.509, 6.045, 7.287]], "Si": [[9.793, 0.586, 10.227], [8.015, 12.531, 10.228], [10.695, 5.604, 10.505], [5.829, 7.752, 7.347], [3.951, 6.431, 10.832], [12.522, 2.868, 4.862], [9.245, 2.127, 11.924], [4.578, 3.02, 9.5], [0.891, 3.136, 0.414], [13.403, 9.651, 2.544], [5.054, 0.931, 6.364], [7.231, 0.143, 7.014], [11.923, 4.6, 3.305], [10.679, 12.294, 4.667], [2.063, 10.978, 9.995], [2.6, 4.005, 6.094], [4.432, 6.306, 8.518], [9.295, 6.582, 7.462], [11.446, 13.165, 8.803], [9.194, 0.448, 0.094], [6.47, 1.843, 10.158], [8.389, 6.294, 1.857], [0.881, 13.165, 5.983], [0.222, 7.399, 1.9], [0.063, 6.27, 11.7]]}}, "structure_relaxed_by_dft": {"cubic_cell_side_angstrom": 13.472, "positions_angstrom": {"Ge": [[0.932, 3.994, 11.567], [5.571, 9.427, 11.591], [10.661, 1.525, 1.661], [10.189, 8.311, 4.638], [11.948, 13.301, 6.472], [2.161, 7.545, 11.858], [3.384, 2.184, 7.51], [2.354, 6.988, 0.784], [11.707, 9.343, 13.186], [2.548, 4.523, 1.35], [10.007, 9.842, 1.402], [3.537, 4.182, 3.797], [2.155, 8.734, 6.844], [6.346, 7.197, 5.006], [1.807, 0.387, 8.041], [12.034, 3.471, 1.0], [9.824, 5.997, 13.378], [3.389, 8.689, 4.224], [10.968, 10.928, 11.43], [6.55, 11.696, 1.758], [13.47, 0.436, 9.661], [7.848, 9.001, 4.252], [8.691, 11.672, 0.535], [7.875, 8.611, 1.794], [0.432, 1.059, 3.997], [3.397, 4.102, 11.256], [7.468, 1.433, 3.503], [11.291, 10.144, 3.506], [10.703, 3.972, 12.35], [5.764, 9.51, 0.695], [8.426, 13.115, 4.925], [1.901, 10.665, 3.611], [2.247, 1.791, 2.455], [5.227, 2.209, 4.307], [12.161, 6.934, 0.0], [4.69, 10.63, 4.998], [6.964, 11.263, 4.221], [5.185, 6.049, 3.163], [4.212, 8.049, 2.008], [3.47, 12.781, 5.272], [9.944, 6.071, 3.652]], "S": [[9.801, 4.835, 8.556], [6.764, 4.943, 1.879], [12.523, 6.477, 9.698], [3.31, 12.271, 8.808], [6.154, 13.382, 11.093]], "Se": [[0.056, 10.657, 0.523], [1.084, 9.229, 9.11], [8.26, 5.458, 5.506], [7.478, 11.603, 8.2], [9.229, 2.929, 2.919], [12.002, 13.291, 2.849], [4.602, 9.715, 7.441], [4.137, 0.24, 3.083], [1.267, 0.94, 0.354], [11.073, 7.76, 6.794], [8.457, 10.69, 11.668], [5.865, 4.503, 8.32], [8.021, 1.782, 8.451], [10.881, 1.997, 6.104], [7.278, 3.391, 11.579], [11.222, 10.86, 9.084], [4.272, 3.533, 13.398], [6.809, 0.747, 1.233], [0.306, 3.894, 6.576], [5.776, 6.991, 12.181], [11.214, 13.233, 12.105], [3.03, 9.922, 11.968], [7.8, 8.058, 8.301], [0.77, 12.336, 11.291], [9.31, 7.168, 11.316], [0.211, 5.969, 3.645], [0.644, 10.797, 5.823], [12.909, 2.722, 10.134], [2.361, 5.981, 7.864]], "Si": [[9.716, 0.584, 10.241], [7.935, 12.516, 10.262], [10.695, 5.596, 10.375], [5.754, 7.723, 7.281], [4.029, 6.406, 10.897], [12.607, 2.887, 4.885], [9.155, 2.154, 11.919], [4.499, 2.972, 9.423], [0.81, 3.158, 0.306], [0.002, 9.606, 2.553], [5.005, 0.859, 6.346], [7.182, 0.112, 7.015], [11.889, 4.559, 3.282], [10.737, 12.258, 4.642], [2.114, 10.989, 10.033], [2.613, 4.215, 6.243], [4.505, 6.294, 8.617], [9.249, 6.533, 7.366], [11.345, 13.135, 8.766], [9.076, 0.516, 0.167], [6.381, 1.835, 10.166], [8.386, 6.294, 1.785], [0.983, 13.092, 5.928], [0.215, 7.377, 1.818], [0.078, 6.297, 11.572]]}}, "run_times": ["melt and quench on a learned NEP in LAMMPS, and an anneal on PET-MAD-S 1.6, 6 runs (100 atoms): 928 to 1,467 s each on 4 vCPUs (AMD EPYC, Intel Xeon).", "r²SCAN+rVV10 relaxation in VASP, 6 runs (100 atoms): 349 to 1,854 s each on 16 vCPUs (AMD EPYC).", "r²SCAN response to a field in VASP, 3 runs (100 atoms): 1,053 to 2,413 s each on 16 vCPUs (AMD EPYC, Intel Xeon).", "r²SCAN+rVV10 force constants in VASP, 3 runs (100 atoms): 621 to 659 s each on 16 vCPUs (AMD EPYC).", "r²SCAN+rVV10 elastic constants in VASP, 6 runs (100 atoms): 591 to 1,026 s each on 16 vCPUs (AMD EPYC, Intel Xeon).", "HSE06 levels in VASP, 4 runs (100 atoms): 116 to 232 s each on 16 vCPUs (AMD EPYC).", "r²SCAN optical spectrum in VASP, 4 runs (100 atoms): 355 to 724 s each on 16 vCPUs (AMD EPYC).", "r²SCAN response to a field in VASP, with no result: 179 s on 16 vCPUs (Intel Xeon)."]}